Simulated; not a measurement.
{"formula": "RaCdOSe", "space_group": "P6_3mc", "property": "refractive index and optical absorption", "method": {"name": "r²SCAN+rVV10 by independent particles, moved to HSE06's gap, without excitons, local fields, phonons or spin–orbit coupling", "program": "dft", "known_error": "In our tests on 54 crystals with direct gaps over 1.2 eV, it missed the refractive index measured below the gap by 3% on average, while Abbe numbers were about a quarter too high, and absorption near the edge was often only half the measured."}, "notes": ["The onsets share the error of HSE06's gap. In our tests on 150 semiconductors to which it gave 1 to 4 eV, HSE06 missed the measured gap by 0.3 eV on average, and was up to about 1 eV too narrow in ionic ones.", "The remaining notes are on the crystal's structure and ground state.", "Nearly all the compounds of Ra from which the hull is built are copies of like elements' compounds, so a missing competing phase is likelier than usual.", "The gap of an oxide of Zn, Cd, In or tetravalent Sn in r²SCAN+rVV10 is often half the real one.", "With spin–orbit coupling a gap in r²SCAN+rVV10 is usually too narrow, so it needn't be nearer the real one than the gap without."], "caution": "Some of these results are doubtful; see the notes after them.", "values": {"refractive_index_at_long_wavelengths": 2.23, "electronic_permittivity": 4.96, "refractive_index_at_589_nm": 2.39, "refractive_index_at_589_nm_by_polarisation": {"across c": 2.46, "along c": 2.22}, "birefringence_at_long_wavelengths": 0.161, "birefringence_at_589_nm": 0.241, "abbe_number": null, "onset_of_direct_absorption_at_1_per_μm_eV": 2.46, "onset_above_band_gap_eV": 0.02, "onset_of_direct_absorption_at_10_per_μm_eV": 3.22, "direct_absorption_at_589_nm_per_μm": 0, "efficiency_of_an_ideal_solar_cell_0.5_μm_thick_by_direct_absorption_percent": 13.0}, "structure": {"cell": {"a": 4.368, "c": 12.751}, "sites": [["Ra", "2b", "1/3", "2/3", 0], ["Cd", "2a", 0, 0, 0.2251], ["O", "2a", 0, 0, 0.0593], ["Se", "2b", "1/3", "2/3", 0.2997]], "relaxed_in": "r²SCAN+rVV10", "starting_structure": "a guess, made by putting other elements into another crystal's structure, with its cell estimated from like compounds, by learned potentials and a fit to DFT's volumes"}, "ground_state": {"method": "r²SCAN+rVV10", "program": "dft", "energy_above_hull_meV_per_atom": 0, "magnetic_order": "none"}, "notes_on_the_results": {"notes": ["Every transition is moved up by 0.55 eV, which makes the least direct gap 2.44 eV, as in HSE06. That is also its band gap.", "The transition across r²SCAN+rVV10's least direct gap, at Γ, is allowed: its Kane energy 2|p|²/m is 6.54 eV, as a mean over polarisations (9.8 across c and 0.00 along c). That is summed over the 2 transitions within about 0.03 eV of the lowest. Another strong transition lies only 0.05 eV higher, and isn't counted.", "The polarisations' onsets lie close together: their spread, from where one reaches 1 per μm to where all do, is 0.07 eV.", "Up to 9 eV, the mean ε₂, smoothed by 0.1 eV, has peaks of 4.7 at 4.6 eV, 6.5 at 5.7 eV, 7.5 at 6.5 eV and 6.3 at 7.7 eV.", "The mean index rises by 0.2221 from 656 to 486 nm, for an Abbe number of 6.2, which doesn't count, since the crystal absorbs at or near those wavelengths.", "Sunlight (AM1.5G) offers 6.9 mA/cm² above the band gap of 2.44 eV, of which a film 500 nm thick on a mirror, with no reflection at its front, absorbs 6.6. With only the radiative loss of a perfect absorber with that gap, a film's efficiency would be 13.0%.", "Spin–orbit coupling, which is left out, narrows the least direct gap by 0.14 eV, and may move the onsets by as much."]}, "run_times": {"this_property": ["HSE06 single point with band energies (8 atoms, 54 k-points, bands at 3 k-points): 54 s on 16 vCPUs (Intel Xeon).", "r²SCAN+rVV10 single point with independent-particle optics, 2 runs (8 atoms, 147 k-points): 47 s (1 k-point for the optics, 25 empty bands) and 5.4 min (49 empty bands, k·p interpolation between the k-points) on 4 vCPUs (Intel Xeon).", "Together these used 39 vCPU-minutes."]}}